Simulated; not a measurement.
{"series": "Loss of PMe3 from MCl5(PMe3) as a neutral molecule, in the gas", "what_changes": "the central atom, M", "about": "These values are gathered from the members' own records, and the series may have further members that aren't given here. A pair of members is compared in the methods that have both. The methods disagree on it if two put it in opposite orders, each by more than any stated margin, and it's otherwise too close to tell if one is within that margin. Signs are counted likewise. A percentage is null where the mean size is within the margin. Agreement between methods doesn't show that they're right.", "quantities": [{"quantity": "the reaction's enthalpy at 298 K, in kJ/mol", "methods_and_checks": ["Single points, in Gaussian bases, on PBE0-D3(BJ) structures, with shared vibrational and spin–orbit terms. CCSD(T) is in a triple-zeta basis, with MP2's correction to quadruple zeta. A member may never have been made. The check that follows covers only the members that are marked as within it. On 25 measured binding enthalpies of neutral ligands (mostly CO on transition metals, and amines and ethers on group 13), ωB97M-V is off by a mean of 13 kJ/mol (12%), and misses the marks that were set beforehand."], "members": [{"member": "NbCl5(PMe3)", "ωB97M-V": 126.4, "PBE0-D3(BJ)": 133.1, "r²SCAN-D4": 122.0, "ωB97M(2)": 131.2, "CCSD(T)": 129.1}, {"member": "TaCl5(PMe3)", "ωB97M-V": 132.8, "PBE0-D3(BJ)": 139.2, "r²SCAN-D4": 128.0, "ωB97M(2)": 137.4, "CCSD(T)": 133.1}, {"member": "MoCl5(PMe3)", "note": "It's within the check.", "ωB97M-V": 138.7, "PBE0-D3(BJ)": 146.3, "r²SCAN-D4": 133.7, "ωB97M(2)": 145.2, "CCSD(T)": 142.9}, {"member": "WCl5(PMe3)", "note": "It's within the check. WCl5 has a degenerate ground state, whose spin–orbit lowering (about 13 kJ/mol to first order) is treated only roughly, and may be missed in part or wholly. Every method shares that error.", "ωB97M-V": 144.5, "PBE0-D3(BJ)": 153.9, "r²SCAN-D4": 143.1, "ωB97M(2)": 151.1, "CCSD(T)": 145.6}], "agreement": {"margin": 4.0, "all methods": {"on_each_member's_sign": {"agree": 4, "disagree": 0}, "on_each_pair's_order": {"agree": 4, "disagree": 0, "too_close_to_tell": 2}}, "PBE0-D3(BJ) against ωB97M-V": {"on_each_member's_sign": {"agree": 4, "disagree": 0}, "on_each_pair's_order": {"agree": 6, "disagree": 0}, "mean_difference": 7.52, "mean_absolute_difference_as_percent_of_the_mean_size": 5.5, "mean_absolute_difference_in_changes_between_members_as_percent_of_their_mean_size": 16.4}, "r²SCAN-D4 against ωB97M-V": {"on_each_member's_sign": {"agree": 4, "disagree": 0}, "on_each_pair's_order": {"agree": 6, "disagree": 0}, "mean_difference": -3.9, "mean_absolute_difference_as_percent_of_the_mean_size": 2.9, "mean_absolute_difference_in_changes_between_members_as_percent_of_their_mean_size": 18.6}, "ωB97M(2) against ωB97M-V": {"on_each_member's_sign": {"agree": 4, "disagree": 0}, "on_each_pair's_order": {"agree": 6, "disagree": 0}, "mean_difference": 5.62, "mean_absolute_difference_as_percent_of_the_mean_size": 4.1, "mean_absolute_difference_in_changes_between_members_as_percent_of_their_mean_size": 12.8}, "CCSD(T) against ωB97M-V": {"on_each_member's_sign": {"agree": 4, "disagree": 0}, "on_each_pair's_order": {"agree": 4, "disagree": 0, "too_close_to_tell": 2}, "mean_difference": 2.07, "mean_absolute_difference_as_percent_of_the_mean_size": 1.5, "mean_absolute_difference_in_changes_between_members_as_percent_of_their_mean_size": 22.1}}}, {"quantity": "the length of the bond that breaks, in Å", "methods_and_checks": ["Relaxed in PBE0-D3(BJ), in the DFT code. On 33 measured gas-phase bond lengths, PBE0-D3(BJ) is off by a mean of 0.009 Å (0.5%), and passes the marks that were set beforehand."], "members": [{"member": "NbCl5(PMe3)", "PBE0-D3(BJ)": 2.696}, {"member": "TaCl5(PMe3)", "PBE0-D3(BJ)": 2.692}, {"member": "MoCl5(PMe3)", "PBE0-D3(BJ)": 2.605}, {"member": "WCl5(PMe3)", "PBE0-D3(BJ)": 2.58}]}]}